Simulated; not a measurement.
{"formula": "RbAg2VO4", "space_group": "I-42m", "property": "effective masses", "method": {"name": "r²SCAN without spin–orbit coupling or phonons, as the bare bands' conductivity masses, averaged over each edge's carriers at 300 K", "program": "The DFT code and BoltzTraP2 26.3.1", "known_error": "In our tests against HSE06 with spin–orbit coupling, r²SCAN's mean masses were 8% off for the electrons of 12 semiconductors and 13% off for the holes of nine, which were mostly too light."}, "notes": ["A carrier's mass is the harmonic mean over directions.", "The distance to the next band is the least at one k-point, among the states within 0.1 eV of the edge.", "Coordinates of k are in the reciprocal axes of the conventional cell.", "The remaining notes are on the crystal's structure and ground state.", "r²SCAN puts Cu's and Ag's filled d levels too high, so such a compound's gap is typically 0.8 to 1.5 eV too narrow, and can close."], "structure": {"cell": {"a": 5.852, "c": 7.388}, "sites": [["Rb", "2a", 0, 0, 0], ["Ag", "4d", 0, 0.5, 0.25], ["V", "2b", 0, 0, 0.5], ["O", "8i", 0.1699, 0.1699, 0.3645]], "relaxed_in": "r²SCAN", "starting_structure": "a calculated one from the Alexandria database"}, "values": {"electron_mass_mₑ": 0.96, "electron_masses_by_direction_mₑ": {"in the ab plane": 0.99, "along c": 0.91}, "electron_density_of_states_mass_mₑ": 1.1, "effective_density_of_conduction_states_at_300_K_per_cm3": 2.7e+19, "conduction_bottom_at": "Γ", "distance_to_the_next_conduction_band_eV": 0.78, "hole_mass_mₑ": 1.3, "hole_masses_by_direction_mₑ": {"in the ab plane": 1.9, "along c": 0.84}, "hole_density_of_states_mass_mₑ": 1.4, "effective_density_of_valence_states_at_300_K_per_cm3": 4.1e+19, "valence_top_at": "zone-boundary point k = (0, 0, 1)", "distance_to_the_next_valence_band_eV": 0.57}, "ground_state": {"method": "r²SCAN", "program": "dft", "energy_above_hull_meV_per_atom": 17, "magnetic_order": "none"}, "run_times": {"this_property": ["r²SCAN single point with band energies, 3 runs (8 atoms, 75 k-points): from 11 s (bands at 50 k-points) to 21 s (bands at 162 k-points) on 4 vCPUs (Intel Xeon), summing to 47 s.", "r²SCAN single point with band energies, 2 runs (8 atoms, 75 k-points, bands at 320 k-points): 6 to 7 s each on 16 vCPUs.", "BoltzTraP2, band interpolation and Boltzmann transport (8 atoms, 2 bands, 273 irreducible k-points): 4 s on 4 vCPUs (AMD EPYC).", "Together these used 6.9 vCPU-minutes."]}}